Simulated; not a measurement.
{"formula": "ZrRh3", "space_group": "Pm-3m", "property": "sound speeds, the Debye temperature, and rough estimates of the thermal conductivity", "method": {"name": "Christoffel's equation for sound, starting from the crystal as relaxed in r²SCAN+D4", "program": "dft", "run_in": "r²SCAN+D4", "by_quantity": ["Debye temperature, longitudinal speed of sound, transverse speed of sound: r²SCAN+D4, from the elastic constants"], "in_general": "The elastic constants, from strained cells in the ground state's own method, give the speeds and the Debye temperature. Cahill's model gives the conductivity of a glass, and Slack's formula a rough one for the crystal, with no scattering calculated and the anharmonicity guessed from Poisson's ratio. In our test on 51 measured crystals, with r²SCAN's elastic constants, Slack's was typically off by a factor of 2.6, either way. The ground state's own program gives the stresses. Our own scripts fit the elastic constants to them, and apply the published formulas."}, "structure": {"cell": {"a": 3.919}, "sites": [["Zr", "1a", 0, 0, 0], ["Rh", "3c", 0, 0.5, 0.5]], "relaxed_in": "r²SCAN+D4", "starting_structure": "a measured one from the Crystallography Open Database"}, "values": {"longitudinal_sound_speed_of_a_polycrystal_in_km/s": 6.03, "shear_sound_speed_of_a_polycrystal_in_km/s": 3.35, "Debye_mean_of_the_sound_speeds_in_km/s": 3.71, "highest_sound_speed_in_any_direction_in_km/s": 6.34, "lowest_sound_speed_in_any_direction_in_km/s": 2.82, "acoustic_impedance_of_a_polycrystal_in_MRayl": 66.5, "Debye_temperature_from_the_elastic_constants_in_K": 447, "least_lattice_thermal_conductivity_at_300_K_by_Cahill's_model_in_W/(m_K)": 1.01, "lattice_thermal_conductivity_at_300_K_by_Slack's_formula_in_W/(m_K)": null}, "notes_on_the_results": {"notes": ["Sound, from the elastic constants by the DFT code's r²SCAN+D4: in a polycrystal 6.03 km/s lengthwise and 3.35 in shear, from a bulk modulus of 236 GPa, a shear modulus of 124 GPa and a density of 11.04 g/cm³. Its acoustic impedance is 66.5 MRayl.", "The three waves' speeds in km/s are 5.66, 3.76 and 3.76 along a. Over all directions they range from 2.82 to 6.34.", "Debye temperature: 447 K, from a mean speed of 3.71 km/s, which is over the single crystal's directions and weights the slowest waves most.", "Cahill's model gives 1.01 W/(m K) at 300 K for the conductivity that its lattice would have as a glass, which is roughly the least that it could have.", "In r²SCAN+D4 it is a metal, whose electrons carry and scatter heat, so Slack's estimate is left out.", "A scan of these strained cells with the program dftd4 found no sharp step in D4."]}, "run_times": {"this_calculation": ["r²SCAN+D4 relaxation in a fixed cell for the elastic constants, 3 runs (4 atoms, 19×19×19 k-mesh, 1 step): 3 to 22 s each on 16 vCPUs, summing to 39 s.", "dftd4, D4 dispersion coefficients under strain (4 atoms): 1 s on 4 vCPUs (Intel Xeon).", "Together these used 10 vCPU-minutes."]}}